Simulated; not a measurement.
{"formula": "Bi14WO24", "space_group": "P1", "property": "Pockels effect", "method": {"name": "r²SCAN perturbation theory for χ⁽²⁾, the Raman tensors, the Born charges and the vibrations at Γ, in a clamped cell at 0 K and at low optical frequency", "program": "The DFT code, with our own scripts for combining those by Veithen, Gonze and Ghosez's formula", "known_error": "The error of these figures isn't known, since our tests against measurement counted no such run."}, "notes": ["Where a cation has a lone pair, as Pb, Bi and Sn can, r²SCAN can greatly overstate the polar distortion, as it did in PbTiO₃ and Sn₂P₂S₆.", "The values leave out spin–orbit coupling.", "The remaining notes are on the crystal's structure and ground state.", "With spin–orbit coupling a gap in r²SCAN is usually too narrow, so it needn't be nearer the real one than the gap without."], "caution": "Some of these results are doubtful; see the notes after them.", "structure": {"cell": {"a": 8.773, "b": 8.8, "c": 10.597, "alpha": 114.23, "beta": 114.21, "gamma": 89.84}, "sites": [["Bi", "1a", 0, 0, 0], ["Bi", "1a", 0.0245, 0.4951, 0.3381], ["Bi", "1a", 0.0817, 0.9403, 0.6553], ["Bi", "1a", 0.1195, 0.4359, 0.0056], ["Bi", "1a", 0.2098, 0.872, 0.3162], ["Bi", "1a", 0.2791, 0.3493, 0.6588], ["Bi", "1a", 0.3452, 0.7786, 0.0061], ["Bi", "1a", 0.4249, 0.2823, 0.3375], ["Bi", "1a", 0.4896, 0.7442, 0.6555], ["Bi", "1a", 0.6183, 0.6896, 0.3416], ["Bi", "1a", 0.6874, 0.1558, 0.6603], ["Bi", "1a", 0.7745, 0.6607, -0.0007], ["Bi", "1a", 0.8266, 0.0866, 0.3356], ["Bi", "1a", 0.9086, 0.5609, 0.6925], ["W", "1a", 0.54, 0.1918, 0.9698], ["O", "1a", 0.0141, 0.6211, 0.1609], ["O", "1a", 0.0412, 0.033, 0.4832], ["O", "1a", 0.0638, 0.403, 0.5131], ["O", "1a", 0.1016, 0.8205, 0.8466], ["O", "1a", 0.1576, 0.518, 0.846], ["O", "1a", 0.1776, 0.3402, 0.244], ["O", "1a", 0.2252, 0.7109, 0.4849], ["O", "1a", 0.2555, 0.9786, 0.1557], ["O", "1a", 0.3127, 0.6776, 0.1627], ["O", "1a", 0.3793, 0.222, 0.4908], ["O", "1a", 0.4244, 0.3452, 0.0391], ["O", "1a", 0.4349, 0.5921, 0.7539], ["O", "1a", 0.4428, 0.0998, 0.7641], ["O", "1a", 0.5566, 0.8886, 0.494], ["O", "1a", 0.5527, 0.5485, 0.5], ["O", "1a", 0.5371, 0.0273, 0.0267], ["O", "1a", 0.6703, 0.8464, 0.245], ["O", "1a", 0.7538, 0.2874, 0.0369], ["O", "1a", 0.7362, 0.2216, 0.5088], ["O", "1a", 0.7988, 0.7623, 0.8463], ["O", "1a", 0.8593, 0.4635, 0.8468], ["O", "1a", 0.8854, 0.7263, 0.5078], ["O", "1a", 0.9345, 0.0957, 0.7559], ["O", "1a", 0.9517, 0.9145, 0.154]], "relaxed_in": "r²SCAN", "starting_structure": "a calculated one from the Materials Project"}, "values": {"largest_r_pm_per_V": null, "largest_n3r_pm_per_V": null, "largest_n3r_over_the_permittivity_along_the_field_pm_per_V": null}, "ground_state": {"method": "r²SCAN", "program": "dft", "energy_above_hull_meV_per_atom": 5, "magnetic_order": "none"}, "notes_on_the_results": {"notes": ["This run failed a check, so its figures are only in these notes, as calculated, and aren't given as values. The polar vibrations' springs are so weak, above all that of the one at 24 cm⁻¹, that an error of 0.06 eV/Å² in the force constants could change the result by more than a quarter. That vibration's kinetic energy is 64% O and 29% Bi.", "The electrons' response keeps r²SCAN's own gap, which is about 3.2 eV on its k-mesh, though a mesh can miss the band edges. The cell is clamped, as above its acoustic resonances, so the part that a piezoelectric strain adds is left out.", "r in pm/V, with its electrons' and its ions' parts in brackets, and x along a, y along b and z normal to both: r₃₂ = +1.46 (0.00, +1.45), r₃₃ = +1.42 (+0.32, +1.09), r₁₁ = −0.97 (−0.05, −0.92), r₃₁ = +0.89 (+0.13, +0.76), r₅₃ = −0.78 (+0.13, −0.91), r₂₂ = +0.74 (+0.06, +0.68), and the other independent entries are smaller.", "The largest coefficient for any polarisation of the light and direction of the field is 2.37 pm/V, for light polarised at θ = 14° from z and φ = 162° from x, and a field at θ = 42° from z and φ = 55° from x. The clamped permittivity along that field is 24.2.", "Of that coefficient, taken as positive, the electrons give +0.23 pm/V and the ions +2.14. The ions' largest part comes from the vibration at 54 cm⁻¹ (+0.67 pm/V, with its kinetic energy 44% on Bi, 33% on W and 23% on O). With the force constants stiffer by an assumed error of 0.06 eV/Å², the largest r would be about 1.99 pm/V. With them as much softer, it could change far more.", "The electrons' refractive index n at low frequency is 2.256 for light polarised at θ = 77° from z and φ = 84° from x; 2.260 at θ = 88° from z and φ = −7° from x; 2.279 at θ = 13° from z and φ = −104° from x (x lies along a, and z is normal to a and b). A field E changes the refractive index n by −n³rE/2.", "The product n³r reaches 28.0 pm/V, for about the same light and field as r.", "The ratio of n³r to the clamped permittivity along the field reaches 1.16 pm/V, for about the same light and field as r.", "The remaining notes are on the crystal's structure and ground state.", "The crystal's relaxation moved far from the starting structure.", "Learned potentials relaxed some other structures of this formula and put them higher, and DFT didn't calculate them, so one may still be lower.", "The ground state's band edges weren't searched for again with spin–orbit coupling, so its gap with that may be too wide.", "Without spin–orbit coupling, a wide gap in r²SCAN of an oxide of Bi is typically within about 10% of the measured edge of absorption."]}, "run_times": {"this_property": ["r²SCAN DFPT Raman tensors and χ⁽²⁾ with their ground state (39 atoms, 2×2×2 k-mesh, 3×3×3 k-mesh for the density and further k-points of its own for the field's response): 25 min on 16 vCPUs (Intel Xeon).", "r²SCAN DFPT Γ-point phonons, permittivity and Born charges with their ground state (39 atoms, 3×3×3 k-mesh, further k-points of its own for the field's response): 19 s on one H100 GPU.", "Together these used 6.6 vCPU-hours and 19 s of an H100."]}}